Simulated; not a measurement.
{"property": "how strain changes a hop's barrier", "host": "germanium", "formula": "Ge", "defect": "an interstitial Ru", "symbol": "Ru_i", "method": "Plane-wave PAW DFT, in a supercell of 256 sites with one k-point away from Γ, Gaussian smearing of 0.01 eV and no symmetry, at 0 K and without vibrations, dispersion or spin–orbit coupling. The starts are the lowest form and the highest saddle of the lowest path for long-range travel that a search with elastic bands had found in r²SCAN, without strain and with an older build. r²SCAN relaxed the atoms to 0.005 eV/Å without strain, and to 0.01 at each strain of the series. The saddle, to twice those forces, came from a minimum-mode search that tested its curvature and order once but not its ends, and was mostly followed by relaxations across that mode and our own Newton steps along it. HSE06, PBEsol and DD-r²SCAN each moved the atoms again, without strain. Each method has its own lattice and elastic constants, and its cutoff's middle is 450 eV in r²SCAN, 390 eV in HSE06, 390 eV in PBEsol and 450 eV in DD-r²SCAN. DD-r²SCAN is a dielectric-dependent global hybrid on r²SCAN, whose 5.8% of exact exchange is the inverse of r²SCAN's optical permittivity. Each relaxed cell was searched for lower electronic states, with an open shell's net spin held. A strained one starts from the unstrained structure and magnetic order, so another form may come lower under strain. Dipoles come from the stress less the perfect supercell's, averaged over the defect's own symmetry.", "known_error": "This kind missed its check against measurements. The main methods missed five measured migration volumes, all small, by 93% of their mean size on average. Only one was in a host with a gap, germanium, where r²SCAN has the right sign but over twice the size. No saddle's anisotropy was checked. A migration volume can depend on the supercell's size, mostly in oxides and Ge. In r²SCAN a larger supercell changed 13 of 77 migration volumes by over 10% and 0.5 Å³, with a median of 19% among those. Ten of them were among the 32 in oxides, and two among the five in Ge.", "definitions": "Strain and stress are positive in tension. The conventional cell's a lies along x and its b in the plane of x and y, and tensors are listed as xx, yy, zz, yz, xz and xy. The elastic dipole is minus the formation energy's slope in the strain, with the atoms' chemical potentials fixed. The relaxation volume is that energy's slope in the pressure, where 1 Å³ is 6.24 meV/GPa. It's the crystal's change of volume at a fixed number of sites. An atom's listed neighbours are only its nearest, and may leave out bonds that are over about a tenth longer. Germanium's gap and conduction edge are taken at L, as in the real crystal, though a method can put Γ lower. The barrier is the saddle's energy over the lowest form's, which needn't lie beside it, and leaves out the defect's formation. The migration dipole is the saddle's less the mean over the lowest form's orientations, and a positive migration volume means that pressure raises the barrier. Under biaxial strain the crystal is a film on the named plane with a free face, and under uniaxial stress a bar along the named direction with free sides, both by linear elasticity. Slopes are for the printed orientation under each equivalent plane or direction. The series takes at each sign the one that lowers the energy most, as if the defect could turn, and does so for the form and the saddle separately, so it gives the easiest copy of this hop, which needn't be enough for long-range travel. The barrier's slopes hold only while a strain splits the lowest form's orientations by less than kT.", "notes": ["In this host relaxation volumes, and the slopes that follow from them, depend on the supercell's size. In r²SCAN a larger supercell changed 9 of 13 tested states' relaxation volumes in this host by 12 to 36%.", "This charge needn't be the stable one at a given Fermi level.", "PBEsol has no value for the saddle, since an atom moved 0.39 Å from r²SCAN's structure."], "host_crystal": {"space_group": "Fd-3m", "a_b_c_Å": {"r²SCAN": [5.676, 5.676, 5.676], "HSE06": [5.686, 5.686, 5.686], "PBEsol": [5.676, 5.676, 5.676], "DD-r²SCAN": [5.667, 5.667, 5.667]}, "volume_per_atom_Å3": {"r²SCAN": 22.86, "HSE06": 22.98, "PBEsol": 22.85, "DD-r²SCAN": 22.75}, "bulk_modulus_GPa": {"r²SCAN": 72, "HSE06": 72, "PBEsol": 68, "DD-r²SCAN": 74}, "elastic_constants_in_r²SCAN_GPa": {"C11": 127, "C12": 44, "C44": 67}, "band_gap_eV": {"r²SCAN": 0.43, "HSE06": 0.74, "PBEsol": 0.09, "DD-r²SCAN": 0.67}, "gap_under_pressure_meV_per_GPa": {"r²SCAN": 46.5, "HSE06": 50.6, "PBEsol": 44.1, "DD-r²SCAN": 48.3}}, "lowest_form": {"charge": 0, "net_spin_μB": 2, "structure_in_r²SCAN": {"point_group_within_0.04_Å": "-43m", "in_words": "One Ru lies between the sites, with 4 Ge at 2.54 Å and 6 Ge at 2.85 to 2.86 Å. The largest moments, in μB, are 1.27 on Ru.", "nearest_atoms_Å": ["Ru 0.00 0.00 0.00", "Ge -1.47 -1.47 1.47", "Ge 1.47 1.47 1.47", "Ge 1.47 -1.47 -1.47", "Ge -1.47 1.47 -1.47", "Ge 2.85 0.00 0.00", "Ge 0.00 0.00 2.85", "Ge 0.00 0.00 -2.86", "Ge 0.00 -2.85 0.00", "Ge -2.86 0.00 0.00", "Ge 0.00 2.86 0.00"]}, "Bader_charges_and_volumes_in_r²SCAN": "Ru -0.13 e and 18.8 Å³", "elastic_dipole_eV": {"r²SCAN": [3.8, 3.8, 3.8, 0.0, 0.0, 0.0], "HSE06": [3.5, 3.5, 3.5, 0.0, 0.0, 0.0], "PBEsol": [2.7, 2.7, 2.7, 0.0, 0.0, 0.0], "DD-r²SCAN": [3.9, 3.9, 3.9, 0.0, 0.0, 0.0]}, "relaxation_volume_Å3": {"r²SCAN": 8.6, "HSE06": 7.7, "PBEsol": 6.3, "DD-r²SCAN": 8.4}}, "saddle": {"charge": 0, "net_spin_μB": 2, "structure_in_r²SCAN": {"point_group_within_0.04_Å": "1", "in_words": "One Ru lies between the sites, with 5 Ge at 2.38 to 2.58 Å and 1 Ge at 2.75 Å. The host's other largest moves are Ge by 0.31 Å. The largest moments, in μB, are 1.11 on Ru and 0.18 on Ge.", "nearest_atoms_Å": ["Ru 0.00 0.00 0.00", "Ge 1.17 1.93 -0.78", "Ge -0.44 0.28 -2.32", "Ge -2.02 -1.23 -0.76", "Ge 2.48 0.30 0.61", "Ge 0.97 -1.15 2.10", "Ge -0.50 -2.62 0.64"]}, "Bader_charges_and_volumes_in_r²SCAN": "Ru -0.21 e and 19.6 Å³", "elastic_dipole_eV": {"r²SCAN": [7.4, 5.9, 8.7, -0.6, -1.2, 0.4], "HSE06": [7.0, 5.5, 8.2, -0.5, -1.2, 0.9], "DD-r²SCAN": [7.5, 6.0, 8.7, -0.5, -1.3, 0.7]}, "relaxation_volume_Å3": {"r²SCAN": 16.4, "HSE06": 15.3, "DD-r²SCAN": 16.0}}, "hop": {"largest_moves_between_its_ends": "Ru by (0.7, -0.7, -0.7) Å", "barrier_eV": {"r²SCAN": 0.43, "HSE06": 0.48, "DD-r²SCAN": 0.46}, "migration_dipole_eV": {"r²SCAN": [3.6, 2.0, 4.8, -0.6, -1.2, 0.4], "HSE06": [3.5, 2.0, 4.7, -0.5, -1.2, 0.9], "DD-r²SCAN": [3.6, 2.1, 4.8, -0.5, -1.3, 0.7]}, "migration_volume_Å3": {"r²SCAN": 7.8, "HSE06": 7.6, "DD-r²SCAN": 7.6}, "slopes_of_the_barrier": {"meV_per_%_of_biaxial_strain": {"(0 0 1)": {"r²SCAN": -22, "HSE06": -22, "DD-r²SCAN": -24}, "(0 1 0)": {"r²SCAN": -70, "HSE06": -68, "DD-r²SCAN": -69}, "(1 0 0)": {"r²SCAN": -44, "HSE06": -43, "DD-r²SCAN": -44}}, "meV_per_%_of_strain_under_uniaxial_stress": {"[1 1 0], [0 1 1]": {"r²SCAN": -16, "HSE06": -18, "DD-r²SCAN": -18}, "[1 -1 0]": {"r²SCAN": -6, "HSE06": -1, "DD-r²SCAN": -4}, "[1 0 -1]": {"r²SCAN": -47, "HSE06": -45, "DD-r²SCAN": -47}, "[1 0 1]": {"r²SCAN": -22, "HSE06": -22, "DD-r²SCAN": -21}, "[0 1 -1]": {"r²SCAN": -27, "HSE06": -26, "DD-r²SCAN": -27}}}, "classical_rates_with_an_assumed_prefactor_of_1e13_per_s": {"at_400_°C": {"log10_of_hops_per_s": {"r²SCAN": 9.8, "HSE06": 9.4, "DD-r²SCAN": 9.5}, "factor_at_1_GPa_of_pressure": {"r²SCAN": 0.43, "HSE06": 0.44, "DD-r²SCAN": 0.44}, "range_of_the_methods_in_decades": 0.3}}}, "agreement_of_the_methods": "Each of the defect's volumes and slopes has 3 to 4 methods. Of the 10 that aren't close to zero, they agree on every sign, and their range is a median 4% of the largest size.", "series_in_r²SCAN": {"hydrostatic_pressure": {"volume_change_%": [-1.5, 0.0, 1.5], "pressure_GPa": [1.12, 0.0, -1.04], "lowest_form": {"change_in_formation_energy_meV": [59, 0, -56], "mean_distance_from_Ru_to_its_4_nearest_Ge_Å": [2.534, 2.539, 2.544]}, "saddle": {"change_in_formation_energy_meV": [112, 0, -108], "mean_distance_from_Ru_to_its_5_nearest_Ge_Å": [2.472, 2.481, 2.489]}, "barrier_eV": [0.486, 0.433, 0.381]}, "biaxial_strain_on_(0 0 1)_unless_another_is_named": {"strain_%": [-2.0, -1.0, 0.0, 1.0, 2.0], "stress_GPa": [-3.03, -1.46, 0.0, 1.35, 2.52], "volume_change_per_unit_strain": 1.3, "lowest_form": {"change_in_formation_energy_meV": [90, 48, 0, -52, -109], "mean_distance_from_Ru_to_its_4_nearest_Ge_Å": [2.531, 2.535, 2.539, 2.544, 2.549]}, "saddle": {"plane": ["(0 0 1)", "(0 0 1)", null, "(0 1 0)", "(0 1 0)"], "change_in_formation_energy_meV": [127, 68, 0, -123, -252], "mean_distance_from_Ru_to_its_5_nearest_Ge_Å": [2.469, 2.475, 2.481, 2.491, 2.504]}, "barrier_eV": [0.47, 0.453, 0.433, 0.362, 0.289]}, "uniaxial_stress_along_[1 1 0]_unless_another_is_named": {"strain_%": [-1.0, 0.0, 1.0], "stress_GPa": [-1.42, 0.0, 1.34], "volume_change_per_unit_strain": 0.64, "lowest_form": {"change_in_formation_energy_meV": [22, 0, -27], "mean_distance_from_Ru_to_its_4_nearest_Ge_Å": [2.537, 2.539, 2.542]}, "saddle": {"direction": ["[1 -1 0]", null, "[1 0 -1]"], "change_in_formation_energy_meV": [28, 0, -77], "mean_distance_from_Ru_to_its_5_nearest_Ge_Å": [2.48, 2.481, 2.48]}, "barrier_eV": [0.438, 0.433, 0.383]}}, "run_times": ["r²SCAN relaxation and search for lower states of the perfect supercell, in the DFT code (256 atoms): 252 s on 32 vCPUs (AMD EPYC).", "r²SCAN relaxation and search for lower states, in the DFT code (257 atoms): 740 s on 32 vCPUs (AMD EPYC).", "r²SCAN relaxations and searches for lower states under strain of the perfect supercell, in the DFT code, 6 runs (256 atoms): 372 to 763 s each on 32 vCPUs (AMD EPYC).", "r²SCAN relaxations and searches for lower states under strain, in the DFT code (257 atoms): 4,773 s on 32 vCPUs (AMD EPYC).", "r²SCAN saddle search and search for lower states, in the DFT code (257 atoms): 7,487 s on 32 vCPUs (Intel Xeon).", "r²SCAN saddle searches and searches for lower states under strain, in the DFT code (257 atoms): 17,811 s on 32 vCPUs (Intel Xeon).", "HSE06 relaxation and search for lower states of the perfect supercell, in the DFT code (256 atoms): 84 s on one H200.", "HSE06 relaxation and search for lower states, in the DFT code (257 atoms): 93 s on one H200.", "HSE06 saddle search and search for lower states, in the DFT code (257 atoms): 1,542 s on one H200.", "PBEsol relaxation and search for lower states of the perfect supercell, in the DFT code (256 atoms): 150 s on 32 vCPUs (AMD EPYC).", "PBEsol relaxation and search for lower states, in the DFT code (257 atoms): 441 s on 32 vCPUs (AMD EPYC).", "PBEsol saddle search and search for lower states, in the DFT code (257 atoms): 4,912 s on 32 vCPUs (Intel Xeon).", "DD-r²SCAN relaxation and search for lower states of the perfect supercell, in the DFT code (256 atoms): 108 s on one H200.", "DD-r²SCAN relaxation and search for lower states, in the DFT code (257 atoms): 119 s on one H200.", "DD-r²SCAN saddle search and search for lower states, in the DFT code (257 atoms): 312 s on one H200."]}